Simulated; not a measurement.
{"formula": "NiPd4Zn5", "space_group": "P4/mmm", "property": "Bader charges", "method": {"name": "r²SCAN, with Bader's analysis of the density", "program": "our DFT code", "known_error": "In our tests on over 100 crystals, our DFT code's and VASP's mean charges of an element differed by 0.01 e in the median, and by about 0.3 e at most, in perchlorates, where our DFT code's match a calculation with all the electrons."}, "notes": ["Sites are numbered by element in the order of the structure's list, and are given only where an element's atoms differ by 0.05 e or more.", "A Bader charge is not an oxidation state: in a salt it's usually smaller, and in an alloy it also counts how the atoms share the space.", "Our own script averages the atoms' charges, and gives any maximum of the density on a bond between two like atoms of a non-metal or metalloid to those atoms.", "Electrons between the atoms, as in an electride, count as an atom's unless the density has a maximum there."], "values": {"mean_charges_e": {"Ni": -0.19, "Pd": -0.48, "Zn": 0.43}, "charges_of_unlike_sites_e": {"Zn1": 0.48, "Zn2": 0.34, "Zn3": 0.48}, "mean_basin_volumes_Å3": {"Ni": 12.5, "Pd": 16.6, "Zn": 11.2}}, "structure": {"cell": {"a": 3.05, "c": 14.474}, "sites": [["Ni", "1a", 0, 0, 0], ["Pd", "2g", 0, 0, 0.1922], ["Pd", "2g", 0, 0, 0.3975], ["Zn", "1d", 0.5, 0.5, 0.5], ["Zn", "2h", 0.5, 0.5, 0.0892], ["Zn", "2h", 0.5, 0.5, 0.2944]], "relaxed_in": "r²SCAN", "starting_structure": "a calculated one from the Alexandria database"}, "ground_state": {"method": "r²SCAN", "program": "our DFT code", "energy_above_hull_meV_per_atom": 17, "magnetic_order": "none"}, "run_times": {"this_property": ["Our DFT code, r²SCAN single point with Bader charges (10 atoms, 676 k-points): 33 s on 4 vCPUs (AMD EPYC)."]}}